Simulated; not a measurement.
{"formula": "Mg3Zr4", "space_group": "P6_3/m", "property": "relaxed structure and formation energy", "method": {"name": "r²SCAN", "program": "dft", "known_error": "On alloys and other crystals with few anions or none in our tests, it missed measured formation enthalpies by 0.05 eV per atom and volumes by 1.5% on average. Its competing phases and elements may have used any of our builds. Put on one zero, their energies agreed within 0.13 meV per atom in nine of ten, but about one magnetic run in fifty ended in another state."}, "notes": ["A learned potential took the relaxation's first steps, and DFT finished it. No distortion of lower symmetry was looked for, except any that an order of spins or orbitals brings, so the crystal may be unstable against one.", "The hull is built from a list of measured and predicted phases of these elements, in the same method. Most of those were relaxed by a learned potential and then loosely by DFT, which in a few left the potential's cell as it was.", "In our tests the cohesive energies of 22 transition metals missed by 0.4 eV per atom on average, and a compound carries its elements' errors in proportion.", "The states at the Fermi level are averaged over about 0.1 eV.", "A label such as Zr1 counts that element's sites, in the structure's order.", "The formation energy is relative to hcp Mg and ω-Zr (lower in r²SCAN than its usual form)."], "structure": {"cell": {"a": 8.562, "c": 5.006}, "sites": [["Mg", "6h", 0.0476, 0.2369, 0.25], ["Zr", "2c", "1/3", "2/3", 0.25], ["Zr", "6h", 0.4743, 0.3748, 0.25]], "relaxed_in": "r²SCAN", "before_relaxation": {"source": "a calculated one from the Open Quantum Materials Database", "space_group": "P6_3/m", "cell": {"a": 8.535, "c": 5.022}, "sites": [["Mg", "6h", 0.0471, 0.2367, 0.25], ["Zr", "2c", "1/3", "2/3", 0.25], ["Zr", "6h", 0.4745, 0.3755, 0.25]]}}, "values": {"formation_energy_eV_per_atom": 0.035, "energy_above_hull_meV_per_atom": 54, "cohesive_energy_eV_per_atom": 3.95, "band_gap_eV": 0.0, "states_at_fermi_level_per_eV_per_atom": 0.79, "unenhanced_sommerfeld_coefficient_mJ_per_K2_per_mol_of_atoms": 1.87, "density_g_per_cm3": 4.58, "volume_Å3_per_atom": 22.7, "magnetic_order": "none", "dimensions_of_bonding": 3, "is_polar": false, "nearest_neighbours_Å": {"Mg–Zr": 3.11, "Zr–Zr": 3.11}, "neighbours": {"Mg": "6 Zr at 3.11 to 3.29 Å and 6 Mg (4 at 3.12 and 2 at 3.22 Å) [anticuboctahedron]", "Zr1": "9 Zr (6 at 3.11 and 3 at 3.27 Å) and 3 Mg at 3.24 Å [anticuboctahedron]", "Zr2": "7 Zr at 3.11 to 3.27 Å and 5 Mg at 3.11 to 3.29 Å [anticuboctahedron]"}, "lowest_mixture_of_other_formulas": [{"formula": "MgZr", "space_group": "P4/nmm", "share_of_atoms": 0.857, "formation_energy_eV_per_atom": -0.023, "structure_is_from": "OQMD"}, {"formula": "Zr", "share_of_atoms": 0.143}], "energy_above_that_mixture_meV_per_atom": 54}, "notes_on_the_results": {"notes": ["Another structure of this formula, one from Alexandria in space group I4/mmm, lies 49 meV per atom below the crystal. That structure has a formation energy of −0.014 eV per atom and 23.0 Å³ per atom, and is listed with 7 atoms in its primitive cell. On its own mesh of k-points, that structure's gap is zero in r²SCAN.", "No lower state came from starting with parallel or opposed spins."]}, "run_times": {"relaxation_and_ground_state": ["The learned potential PET-MAD, first guess at the structure, which DFT may not use (14 atoms): 11 s on 4 vCPUs (Intel Xeon).", "r²SCAN single point, 8 runs (14 atoms): from 11 s (112 k-points, light settings) to 48 s (112 k-points, spin-polarised, light settings) on 4 vCPUs (Intel Xeon), summing to 3.6 min.", "r²SCAN single point, 3 runs (14 atoms): from 5 s (360 k-points) to 18 s (112 k-points, spin-polarised, light settings) on 16 vCPUs, summing to 39 s.", "r²SCAN relaxation (14 atoms, 200 k-points, 5 steps): 19 s on 16 vCPUs (Intel Xeon).", "r²SCAN single point with band energies (14 atoms, 200 k-points, bands at 108 k-points): 13 s on 16 vCPUs (AMD EPYC).", "Together these used 34 vCPU-minutes."]}}